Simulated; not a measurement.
{"formula": "SbCl3F2", "space_group": "I4", "property": "electric field gradients and quadrupole couplings", "method": {"name": "r²SCAN+rVV10", "program": "dft", "known_error": "In our tests on 74 crystals, 83 quadrupole couplings of various elements lay typically 10% from the measured ones, and within 25% four times in five, though small ones can be far off."}, "notes": ["The gradients are for atoms at rest. Vzz is the tensor's principal value of largest size. A coupling is the size of eQVzz/h, for the isotope's tabulated quadrupole moment Q (Stone, IAEA, INDC(NDS)-0833, 2021). A site's number counts its element's sites in the structure's order.", "Spin–orbit coupling is left out, which can move the gradients at and beside Sb. In our tests it moved some heavy elements' by next to nothing, and Bi's in Bi₂Se₃ by over half.", "The remaining notes are on the crystal's structure and ground state.", "In a crystal of molecules, the gap in r²SCAN+rVV10 was typically 35 to 45% narrower than by G₀W₀ in our tests."], "caution": "Some of these results are doubtful; see the notes after them.", "values": {"sites": {"Sb": {"Vzz_1e21_V_per_m2": -13.7, "asymmetry": 0.93, "isotope": "121Sb", "quadrupole_coupling_size_MHz": 179, "highest_NQR_line_MHz": 48.0}, "Cl1": {"Vzz_1e21_V_per_m2": 30.5, "asymmetry": 0.01, "Vzz_axis": "towards a neighbouring Sb", "isotope": "35Cl", "quadrupole_coupling_size_MHz": 60.3, "highest_NQR_line_MHz": 30.1}, "Cl2": {"Vzz_1e21_V_per_m2": 28.1, "asymmetry": 0.02, "Vzz_axis": "at right angles to c (towards a neighbouring Sb)", "isotope": "35Cl", "quadrupole_coupling_size_MHz": 55.5, "highest_NQR_line_MHz": 27.8}, "Cl3": {"Vzz_1e21_V_per_m2": 28.3, "asymmetry": 0.03, "Vzz_axis": "at right angles to c (towards a neighbouring Sb)", "isotope": "35Cl", "quadrupole_coupling_size_MHz": 55.9, "highest_NQR_line_MHz": 28.0}, "F1": {"Vzz_1e21_V_per_m2": 18.4, "asymmetry": 0.0}, "F2": {"Vzz_1e21_V_per_m2": 19.0, "asymmetry": 0.1}}}, "structure": {"cell": {"a": 12.825, "c": 7.008}, "sites": [["Sb", "8c", 0.0465, 0.2235, 0], ["Cl", "8c", 0.0388, 0.1932, 0.6773], ["Cl", "8c", 0.0638, 0.6353, 0.0114], ["Cl", "8c", 0.195, 0.7057, 0.5066], ["F", "8c", 0.0426, 0.2023, 0.2649], ["F", "8c", 0.0791, 0.8785, 0.0158]], "relaxed_in": "r²SCAN+rVV10", "starting_structure": "a measured one from the Crystallography Open Database"}, "ground_state": {"method": "r²SCAN+rVV10", "program": "dft", "energy_above_hull_meV_per_atom": 5, "magnetic_order": "none"}, "notes_on_the_results": {"notes": ["By Löwdin's projections, Cl1's p orbital along the axis of Vzz holds 1.43 electrons, and the two across it 1.94 each on average; Cl2's p orbital along the axis of Vzz holds 1.47 electrons, and the two across it 1.94 each on average; Cl3's p orbital along the axis of Vzz holds 1.46 electrons, and the two across it 1.94 each on average. These counts move charge from anions to cations, so they compare only between sites with like neighbours, and to about 0.03 electron. In our tests such counts followed large changes of a gradient, but not always those of about 10%.", "Where the asymmetry is near 1, Vzz's sign and axis say little.", "The remaining notes are on the crystal's structure and ground state.", "The crystal lies 5 meV per atom above another structure of this formula, a measured one (COD 1535381) in space group I-4."]}, "run_times": {"this_property": ["r²SCAN+rVV10 single point with electric field gradients (24 atoms, 81 k-points): 27 s on 16 vCPUs (Intel Xeon).", "r²SCAN+rVV10 single point (24 atoms, 81 k-points): 37 s on 16 vCPUs (Intel Xeon).", "Together these used 17 vCPU-minutes."]}}